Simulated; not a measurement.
{"formula": "C8H18Cl6N10P6", "space_group": "P-1", "property": "relaxed structure and formation energy", "method": {"name": "r²SCAN+rVV10", "program": "dft", "known_error": "On molecular and organic crystals with hydrogen in our tests, none with a Hubbard U, it put 14 formation energies 0.1 eV per atom below their measured enthalpies, and made volumes 5% too small, on average. Its competing phases and elements may have used any of our builds. Put on one zero, their energies agreed within 0.13 meV per atom in nine of ten, but about one magnetic run in fifty ended in another state."}, "notes": ["The hull is built from a list of measured and predicted phases of these elements, in the same method. Most of those were relaxed by a learned potential and then loosely by DFT, which in a few left the potential's cell as it was.", "The formation energy leaves out zero-point energy, which matters with so much hydrogen.", "The cohesive energy is relative to free atoms, and not to free molecules.", "An organic compound can lie far above the hull and still keep, since its bonds change only over high barriers.", "The groups are judged by their atoms' distances, and leave out bonds to metals.", "A label such as C1 counts that element's sites, in the structure's order.", "The formation energy is relative to graphite, H₂ molecules, black P (measured enthalpies usually start from red P or else from white P, which lies higher), N₂ molecules and Cl₂ molecules.", "Our list of phases has no other structure of this formula, so none was compared.", "In a crystal of molecules, the gap in r²SCAN+rVV10 was typically 35 to 45% narrower than by G₀W₀ in our tests."], "values": {"formation_energy_eV_per_atom": -0.363, "energy_above_hull_meV_per_atom": 158, "cohesive_energy_eV_per_atom": 4.13, "band_gap_eV": 3.97, "gap_is_direct": false, "least_direct_gap_eV": 4.03, "density_g_per_cm3": 1.97, "volume_Å3_per_atom": 11.49, "magnetic_order": "none", "covalent_groups_of_non_metals_per_formula_unit": {"C8H18Cl6N10P6": 1}, "dimensions_of_bonding": 0, "is_polar": false, "nearest_neighbours_Å": {"C–H": 1.09, "C–N": 1.46, "P–N": 1.57, "P–Cl": 2.02}, "neighbours": {"C1 and C4": "2 H at 1.09 Å (106 to 107° apart), 1 N at 1.47 to 1.49 Å and 1 C at 1.53 to 1.54 Å (N–C–C 112°)", "C2": "2 H at 1.09 Å (107° apart) and 2 C at 1.53 and 1.54 Å (C–C–C 110°)", "C3": "3 H (2 at 1.09 and 1 at 1.10 Å) and 1 N at 1.46 Å", "H1, H2, H3, H4, H5, H6, H7, H8 and H9": "1 C at 1.09 to 1.10 Å", "P1": "2 N at 1.57 and 1.58 Å (120° apart) and 2 Cl at 2.02 and 2.04 Å", "P2": "4 N (2 at 1.60, 1 at 1.64 and 1 at 1.70 Å)", "P3": "3 N (1 at 1.57, 1 at 1.60 and 1 at 1.65 Å) and 1 Cl at 2.04 Å", "N1": "2 C at 1.46 and 1.47 Å (116° apart) and 1 P at 1.64 Å", "N2, N3 and N5": "2 P at 1.57 to 1.60 Å (119 to 123° apart)", "N4": "1 C at 1.49 Å and 2 P at 1.65 and 1.70 Å", "Cl1, Cl2 and Cl3": "1 P at 2.02 to 2.04 Å"}, "lowest_mixture_of_other_formulas": [{"formula": "NH4Cl", "space_group": "P-43m", "share_of_atoms": 0.483, "formation_energy_eV_per_atom": -0.706, "structure_is_from": "the Materials Project"}, {"formula": "PN2H", "space_group": "P2_12_12_1", "share_of_atoms": 0.211, "formation_energy_eV_per_atom": -0.521, "structure_is_from": "the Materials Project"}, {"formula": "C", "share_of_atoms": 0.167}, {"formula": "PNCl2", "space_group": "P4_1", "share_of_atoms": 0.089, "formation_energy_eV_per_atom": -0.78, "structure_is_from": "our own calculations"}, {"formula": "P", "share_of_atoms": 0.05}], "energy_above_that_mixture_meV_per_atom": 158}, "measured": ["Measured at 120 K: a = 8.600 Å, b = 8.775 Å, c = 9.477 Å, α = 114.04°, β = 95.04° and γ = 114.37° (Dalton transactions, 2011; COD 7015772). The relaxed volume is 2.5% smaller. In the measured cell, the relaxed fractional coordinates put every atom but H within 0.09 Å of its measured place, and every H within 0.18 Å. A measured place of H is often rough, above all where it was found with X-rays, which hardly see H and put it too near the atom that it is bonded to.", "Measured: volume 11.79 Å³/atom (120 K, diffraction)."], "structure": {"cell": {"a": 8.517, "b": 8.727, "c": 9.393, "alpha": 114.57, "beta": 94.56, "gamma": 114.29}, "sites": [["C", "2i", 0.0864, 0.0405, 0.3396], ["C", "2i", 0.1532, 0.0666, 0.1996], ["C", "2i", 0.2107, 0.3805, 0.5606], ["C", "2i", 0.3592, 0.1804, 0.254], ["H", "2i", 0.045, 0.967, 0.6636], ["H", "2i", 0.0712, 0.9055, 0.3296], ["H", "2i", 0.0713, 0.3484, 0.5538], ["H", "2i", 0.1018, 0.1456, 0.1639], ["H", "2i", 0.1029, 0.9247, 0.0919], ["H", "2i", 0.2569, 0.4508, 0.4871], ["H", "2i", 0.2944, 0.4796, 0.688], ["H", "2i", 0.4111, 0.1573, 0.149], ["H", "2i", 0.4068, 0.3349, 0.3237], ["P", "2i", 0.3218, 0.5972, 0.1694], ["P", "2i", 0.3959, 0.183, 0.5415], ["P", "2i", 0.4697, 0.0142, 0.7134], ["N", "2i", 0.214, 0.1988, 0.5019], ["N", "2i", 0.3504, 0.0011, 0.5674], ["N", "2i", 0.3802, 0.7761, 0.1407], ["N", "2i", 0.442, 0.1287, 0.36], ["N", "2i", 0.4477, 0.6122, 0.3123], ["Cl", "2i", 0.0688, 0.5087, 0.1934], ["Cl", "2i", 0.2713, 0.3635, 0.9576], ["Cl", "2i", 0.3, 0.8877, 0.82]], "relaxed_in": "r²SCAN+rVV10", "before_relaxation": {"source": "a measured one from the Crystallography Open Database", "space_group": "P-1", "cell": {"a": 8.6, "b": 8.775, "c": 9.477, "alpha": 114.04, "beta": 95.04, "gamma": 114.37}, "sites": [["C", "2i", 0.0866, 0.0371, 0.3383], ["C", "2i", 0.1519, 0.0629, 0.1995], ["C", "2i", 0.2098, 0.3744, 0.5609], ["C", "2i", 0.3566, 0.1762, 0.2524], ["H", "2i", 0.0307, 0.967, 0.6694], ["H", "2i", 0.0694, 0.9134, 0.3268], ["H", "2i", 0.0874, 0.3483, 0.5605], ["H", "2i", 0.102, 0.1317, 0.1676], ["H", "2i", 0.1085, 0.9356, 0.1039], ["H", "2i", 0.2467, 0.4316, 0.4914], ["H", "2i", 0.2916, 0.4635, 0.672], ["H", "2i", 0.3975, 0.1493, 0.155], ["H", "2i", 0.397, 0.3151, 0.3114], ["P", "2i", 0.3231, 0.6003, 0.1752], ["P", "2i", 0.3959, 0.18, 0.5387], ["P", "2i", 0.4717, 0.0146, 0.7113], ["N", "2i", 0.2154, 0.1943, 0.499], ["N", "2i", 0.3522, 0.0003, 0.5661], ["N", "2i", 0.3797, 0.777, 0.1454], ["N", "2i", 0.44, 0.1259, 0.3595], ["N", "2i", 0.4486, 0.6161, 0.3176], ["Cl", "2i", 0.0731, 0.51, 0.196], ["Cl", "2i", 0.2747, 0.3709, 0.9681], ["Cl", "2i", 0.3061, 0.8901, 0.8172]]}}, "notes_on_the_results": {"notes": ["DFT reaches this structure both by itself and after a learned potential has taken the relaxation's first steps. No distortion of lower symmetry was looked for, except any that an order of spins or orbitals brings, so the crystal may be unstable against one.", "Through its 2 N and 2 Cl, P1 shares corners with 2 P (P–N–P 119 to 121°). Through its 4 N, P2 shares corners with 3 P (P–N–P 121 to 123°). Through its 3 N and 1 Cl, P3 shares corners with 3 P (P–N–P 119 to 123°). That count leaves out C.", "The strongest bonds, judged by their lengths, form separate C₈H₁₈P₆N₁₀Cl₆ groups, and the shortest contact between those is H–N at 2.35 Å. Between atoms other than H it is C–N at 3.31 Å.", "No moments survive from a start with parallel spins.", "The band gap is indirect, from a point near k = (0.35, 0.08, −0.33) to a point near k = (−0.25, 0.25, 0.44). The least direct gap lies at the zone-boundary point k = (0, 0, 0.5). Here k is in the reciprocal axes of the conventional cell."]}, "run_times": {"relaxation_and_ground_state": ["The learned potential PET-MAD, first guess at the structure, which DFT may not use (48 atoms): 23 s on 4 vCPUs (Intel Xeon).", "r²SCAN+rVV10 single point, 2 runs (48 atoms, 3×3×3 k-mesh, spin-polarised): 15 s each on 16 vCPUs (AMD EPYC).", "r²SCAN+rVV10 relaxation, 4 runs (48 atoms): from 17 s (12 k-points, 9 steps) to 35 s (3×3×3 k-mesh, 12 steps) on 16 vCPUs, summing to 87 s.", "r²SCAN+rVV10 single point with band energies, 3 runs (48 atoms, 3×3×3 k-mesh): from 11 s (bands at 15 k-points) to 26 s (bands at 108 k-points) on 16 vCPUs (AMD EPYC), summing to 53 s.", "Together these used 47 vCPU-minutes."]}}